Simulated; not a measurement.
{"formula": "Li2GeO3", "space_group": "Cmc2_1", "property": "the elastic constants, and the bulk, shear and Young's moduli, in a hybrid", "method": {"name": "small strains in a hybrid, starting from the crystal as relaxed in r²SCANh", "program": "dft", "run_in": "r²SCANh", "as_run": ["The DFT code strained the relaxed crystal in r²SCANh. Its stresses are corrected for a coarse k-mesh by runs of r²SCAN."], "in_general": "The crystal is strained slightly along each independent direction, in the hybrid that relaxed it and its own magnetic order. Each cell's atoms are relaxed on a coarse k-mesh, and r²SCAN's change of stress on a fine one corrects for that, except in a magnetic or correlated insulator, or where a strain nearly closes r²SCAN's gap. The moduli are Hill's means at 0 K. The DFT code relaxes the crystal and each strained cell's atoms, and gives the stresses. Our own scripts combine them and fit the constants."}, "notes": ["The DFT code strained the relaxed crystal in r²SCANh. Its stresses are corrected for a coarse k-mesh by runs of r²SCAN."], "values": {"bulk_modulus_in_GPa": 77, "shear_modulus_in_GPa": 46, "Young's_modulus_in_GPa": 115}, "structure": {"cell": {"a": 9.563, "b": 5.435, "c": 4.835}, "sites": [["Li", "8b", 0.1757, 0.158, 0], ["Ge", "4a", 0, 0.3209, 0.4915], ["O", "4a", 0, 0.3662, 0.8619], ["O", "8b", 0.153, 0.1815, 0.3977]], "relaxed_in": "r²SCANh", "starting_structure": "a measured one from the Crystallography Open Database"}, "notes_on_the_results": {"notes": ["Elastic constants in GPa (atoms relaxed under strains of about 1%, x along a and y in the plane of a and b): C₁₁ = 137, C₁₂ = 47.2, C₁₃ = 49.3, C₂₂ = 126, C₂₃ = 46.5, C₃₃ = 143, C₄₄ = 57.9, C₅₅ = 47.8, C₆₆ = 38.7.", "A polycrystal, by Hill's mean: bulk modulus 76.8 GPa, shear modulus 46.0 GPa, Young's modulus 115 GPa, Poisson's ratio 0.25.", "Held at the hybrid's lattice and not its own, and with its atoms relaxed, r²SCAN gives a bulk modulus of 78.6 GPa and a shear modulus of 45.0 GPa."]}, "run_times": {"this_calculation": ["r²SCAN relaxation in a fixed cell for the elastic constants (12 atoms, 144 k-points, 6 steps): 35 s on 4 vCPUs (AMD EPYC).", "r²SCAN relaxation in a fixed cell for the elastic constants, 6 runs (12 atoms, 144 k-points, 6 steps): 16 to 54 s each on 16 vCPUs, summing to 2.6 min.", "r²SCANh relaxation in a fixed cell for the elastic constants, 6 runs (12 atoms, 36 k-points): from 41 s (3 steps) to 80 s (4 steps) on 16 vCPUs, summing to 5.5 min.", "r²SCAN single point for the elastic constants, 12 runs (12 atoms): from 3 s (36 k-points) to 16 s (144 k-points) on 4 vCPUs, summing to 1.7 min.", "Together these used 2.3 vCPU-hours."]}}